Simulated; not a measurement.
{"formula": "CsAgThSe3", "space_group": "Cmcm", "property": "relaxed structure and formation energy", "method": {"name": "r²SCAN+rVV10", "program": "our DFT code"}, "notes": ["A learned potential took the relaxation's first steps, and DFT finished it. No distortion of lower symmetry was looked for, except any that an order of spins or orbitals brings, so the crystal may be unstable against one.", "The values with spin–orbit coupling rest on a further run, with no atom moved. All the others leave it out. In our tests on ThN and ThTe, the coupling raised the formation energy by 0.01 eV per atom in our DFT code, but by 0.06 and 0.03 in VASP.", "The hull is built from a list of measured and predicted phases of these elements, in the same method. Most of those were relaxed by a learned potential and then loosely by DFT, which in a few left the potential's cell as it was.", "In our tests the cohesive energies of 22 transition metals missed by 0.4 eV per atom on average, and a compound carries its elements' errors in proportion.", "In our tests the cohesive energies of Th to Cm missed by up to 1 eV per atom.", "A label such as Se1 counts that element's sites, in the structure's order.", "The formation energy is relative to bcc Cs, fcc Ag, fcc Th and trigonal Se.", "Our list of phases has no other structure of this formula, so none was compared.", "Thorium has no stable isotope, so this crystal is radioactive.", "r²SCAN+rVV10 puts Cu's and Ag's filled d levels too high, so such a compound's gap is typically 0.6 to 1.1 eV too narrow, and can close."], "structure": {"cell": {"a": 4.327, "b": 15.587, "c": 11.078}, "sites": [["Cs", "4c", 0, 0.2554, 0.25], ["Ag", "4c", 0, 0.54, 0.25], ["Th", "4a", 0, 0, 0], ["Se", "4c", 0, 0.9387, 0.25], ["Se", "8f", 0, 0.3767, 0.5443]], "relaxed_in": "r²SCAN+rVV10", "before_relaxation": {"source": "a guess, made by putting other elements into another crystal's structure, and relaxing or resizing it with learned potentials", "space_group": "Cmcm", "cell": {"a": 4.353, "b": 16.19, "c": 11.111}, "sites": [["Cs", "4c", 0, 0.2498, 0.25], ["Ag", "4c", 0, 0.5354, 0.25], ["Th", "4a", 0, 0, 0], ["Se", "4c", 0, 0.9379, 0.25], ["Se", "8f", 0, 0.381, 0.5455]]}}, "values": {"formation_energy_eV_per_atom": -1.547, "energy_above_hull_meV_per_atom": 0, "cohesive_energy_eV_per_atom": 4.61, "band_gap_eV": 2.38, "gap_is_direct": false, "least_direct_gap_eV": 2.42, "density_g_per_cm3": 6.31, "volume_Å3_per_atom": 31.13, "magnetic_order": "none", "formation_energy_with_spin_orbit_eV_per_atom": -1.546, "band_gap_with_spin_orbit_eV": 2.34, "least_direct_gap_with_spin_orbit_eV": 2.4, "dimensions_of_bonding": 3, "is_polar": false, "nearest_neighbours_Å": {"Ag–Se": 2.62, "Th–Se": 2.93, "Cs–Se": 3.58}, "neighbours": {"Cs": "8 Se (2 at 3.58, 4 at 3.76 and 2 at 3.77 Å)", "Ag": "4 Se (2 at 2.62 and 2 at 2.68 Å) and 4 Th at 3.57 Å [AgSe₄ tetrahedron, angles 107 to 121°]", "Th": "6 Se (2 at 2.93 and 4 at 2.94 Å) and 4 Ag at 3.57 Å [ThSe₆ octahedron, angles 85 to 95°]", "Se1": "2 Ag at 2.68 Å, 2 Th at 2.93 Å and 2 Cs at 3.58 Å", "Se2": "1 Ag at 2.62 Å, 2 Th at 2.94 Å and 3 Cs (2 at 3.76 and 1 at 3.77 Å)"}, "shortest_distances_of_other_pairs_Å": {"Cs–Ag": 3.99}, "lowest_mixture_of_other_formulas": [{"formula": "Cs2Ag2ThSe4", "space_group": "C2/m", "share_of_atoms": 0.75, "formation_energy_eV_per_atom": -1.332, "structure_is_from": "Alexandria"}, {"formula": "ThSe2", "space_group": "Pnma", "share_of_atoms": 0.25, "formation_energy_eV_per_atom": -2.036, "structure_is_from": "the Materials Project"}], "energy_above_that_mixture_meV_per_atom": -40}, "notes_on_the_results": {"notes": ["Through its 4 Se, Ag shares edges with 4 Th, and corners with 2 Ag (Ag–Se–Ag 108°). Through its 6 Se, Th shares edges with 4 Ag and 2 Th, and corners with 2 Th (Th–Se–Th 142°). That count leaves out Cs.", "The relaxed crystal is itself among the listed phases, one built by analogy with a form of CsAgUSe₃.", "No moments survive from a start with parallel spins.", "The band gap is indirect, from Γ to the zone-boundary point k = (0, 1, 0). The least direct gap lies at the zone-boundary point k = (0, 1, 0). Here k is in the reciprocal axes of the conventional cell."], "on_the_method": {"known_error": "On compounds with a large volume per atom in our tests, it missed measured formation enthalpies by 0.06 eV per atom and volumes by 1.7% on average. Its competing phases and elements may have used any of our builds. Put on one zero, their energies agreed within 0.13 meV per atom in nine of ten, but about one magnetic run in fifty ended in another state."}}, "run_times": {"relaxation_and_ground_state": ["The learned potential PET-MAD, first guess at the structure, which DFT may not use (12 atoms): 12 s on 4 vCPUs (AMD EPYC).", "Our DFT code, r²SCAN+rVV10 single point, 3 runs (12 atoms): from 13 s (20 k-points) to 16 s (120 k-points) on 4 vCPUs (AMD EPYC), summing to 43 s.", "Our DFT code, r²SCAN+rVV10 relaxation (12 atoms, 24 k-points, 5 steps): 19 s on 4 vCPUs (AMD EPYC).", "Our DFT code, r²SCAN+rVV10 single point with band energies (12 atoms, 24 k-points, bands at 49 k-points): 18 s on 16 vCPUs (Intel Xeon).", "Our DFT code, r²SCAN+rVV10 single point with band energies (12 atoms, 24 k-points, bands at 8 k-points): 22 s on 4 vCPUs (AMD EPYC).", "Our DFT code, r²SCAN+rVV10+SOC single point with band energies (12 atoms, 20 k-points, bands at 8 k-points): 6 s on 16 vCPUs (AMD EPYC).", "Together these used 13 vCPU-minutes."]}}